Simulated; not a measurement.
{"material": "amorphous As₃₉Ge₈Te₅₃", "nominal_atomic_percent": {"As": 39.0, "Ge": 8.0, "Te": 53.0}, "how_its_cells_were_made": "A learned potential (a NEP) cooled 6 melts of about 100 atoms (starting temperature 1200 K) at 0.7 K/ps, under 0.3 GPa, and another, PET-MAD, annealed them. VASP, in r²SCAN+rVV10 without spin, then relaxed each glass's atoms and volume at 0 K. The melts were cooled under a load, which was chosen to bring six trial glasses near their measured densities. So fast a quench leaves more disorder than a real glass has, and the composition may really crystallise or unmix.", "cells": 6, "density": {"method": "The volume that VASP's r²SCAN+rVV10 gave after the learned potential's quench.", "known_error": "It was about 4% under the measured density in 32 chalcogenide glasses and films.", "g_per_cm3": 5.32}, "thermal_conductivity": {"method": "Calculated by the harmonic theory of Allen and Feldman, in r²SCAN+rVV10 without spin, by our plane-wave PAW DFT code. That relaxed each cell's atoms again at its volume, to 0.003 eV/Å, and found its force constants by perturbation theory, at 300 eV and Γ. They were interpolated to 4×4×4 wavevectors, with the long-ranged forces of the Born charges. Those forces are left out in cells 2, 3 and 4, and the levels there are smeared by 0.05 eV. A mode's diffusivity sums its couplings to the others by the heat flux, and we gave that sum's delta function a Gaussian's standard deviation of 0.31 to 0.33 meV, which is four spacings of the lower half of the modes. The modes have Bose–Einstein statistics, and the structure is frozen at every temperature. Anharmonicity, the long free paths of sound waves, any electrons' heat and a film's interfaces are left out.", "known_error": "It usually reads low, and it failed its check on changes. For about 35 chalcogenide glasses and films at room temperature, it gave a median of about 0.75 of the measured value, and 0.6 to 1.15 for eight in ten. Most bulk selenides read about 0.7, as did Ge₂Sb₂Te₅, the best-measured film, while one laboratory's films and two Te-rich glasses mostly read high. It followed the changes among bulk Ge–Ga–Se glasses, but among like tellurides it did worse than assuming none. Other temperatures are unchecked, and many such glasses soften or crystallise below 600 K.", "numerical_tests": "In tests on about ten chalcogenide cells, another k-point moved the value at 300 K by up to 4%, and the recommended 500 eV by about 1% at most. Leaving out the Born charges' forces lowered it by 2 to 6%. VASP's force constants, with our own sum, gave 7% more in one cell. Twice the atoms moved GeSe₂'s by −1 ± 3%.", "cautions": ["Some of these results are doubtful; see the notes after them."], "at_300_k_w_per_m_k": 0.133, "its_standard_error_over_the_cells": 0.004, "by_cell_at_300_k_w_per_m_k": {"1": 0.12, "2": 0.136, "3": 0.136, "4": 0.127, "5": 0.138, "6": 0.143}, "thermal_diffusivity_at_300_k_mm2_per_s": 0.107, "by_temperature_w_per_m_k": {"100 K": 0.125, "150 K": 0.13, "200 K": 0.132, "250 K": 0.133, "300 K": 0.133, "400 K": 0.134, "500 K": 0.134, "600 K": 0.134}, "notes_on_the_results": {"cautions": ["In cell 2, some interpolated modes away from Γ are imaginary, and are left out.", "Cell 2: Its response to a field was very uneven, or off by over 10% by the program's estimate, so it was run again without the field.", "Cell 6: It had an imaginary mode of 5.0 cm⁻¹ at Γ, and was pushed along that and relaxed again."]}}, "minimum_thermal_conductivity": {"method": "Cahill and Pohl's formula, for comparison, with the speeds of sound from Voigt's averages of VASP's r²SCAN+rVV10 elastic constants. For those a learned potential proposed how the ions follow a strain.", "known_error": "It reads high. For about 35 chalcogenides, the value at 300 K was a median 1.3 times the measured one, and 1.1 to 2.1 for eight in ten. Such cells' Young's moduli average about 14% under the measured ones, so the speeds are probably a little low.", "longitudinal_and_transverse_speeds_km_per_s": [2.22, 1.19], "at_300_k_w_per_m_k": 0.25, "at_high_temperature_w_per_m_k": 0.25}, "thermodynamics": {"method": "Our harmonic sums over the same r²SCAN+rVV10 modes of our DFT code, at constant volume.", "known_error": "They weren't checked against measurements. They leave out anharmonicity, expansion, the glass transition and the configurational entropy.", "heat_capacity_j_per_g_k": {"100 K": 0.186, "150 K": 0.213, "200 K": 0.225, "250 K": 0.231, "300 K": 0.234, "400 K": 0.238, "500 K": 0.24, "600 K": 0.241}, "vibrational_entropy_at_300_k_j_per_k_and_mole_of_atoms": 45.6, "zero_point_energy_mev_per_atom": 21.9}, "vibrations": {"method": "Our sums over the same harmonic r²SCAN+rVV10 modes and Allen–Feldman diffusivities of our DFT code, with the cells pooled. A participation ratio is 1 where all atoms share a mode's energy equally.", "known_error": "They weren't checked against measurements. In four cells of various glasses, VASP's wavenumbers agreed within about 5 cm⁻¹ (root mean square). So small a cell describes the lowest band poorly, and overstates a localised mode's participation ratio.", "columns": ["per cent of the modes", "their mean diffusivity in mm²/s", "per cent of the conductivity at 300 K", "their mean participation ratio at Γ", "per cent of the infrared intensity at Γ, by the Born charges of cells 1, 5 and 6"], "by_wavenumber_per_cm": {"0 to 20": [3.1, 0.456, 13.8, 0.37, 1.8], "20 to 40": [11.0, 0.255, 27.2, 0.43, 4.9], "40 to 60": [14.1, 0.185, 25.1, 0.43, 9.0], "60 to 80": [13.7, 0.13, 17.2, 0.43, 10.1], "80 to 100": [10.2, 0.086, 8.3, 0.36, 8.2], "100 to 120": [5.6, 0.043, 2.3, 0.21, 10.5], "120 to 140": [3.8, 0.019, 0.7, 0.11, 8.7], "140 to 160": [4.1, 0.015, 0.6, 0.08, 5.3], "160 to 180": [5.4, 0.016, 0.8, 0.09, 9.8], "180 to 200": [9.6, 0.022, 1.9, 0.14, 10.8], "200 to 220": [8.7, 0.018, 1.4, 0.13, 11.7], "220 to 240": [7.0, 0.011, 0.7, 0.09, 5.8], "240 to 260": [3.0, 0.005, 0.1, 0.05, 2.8], "260 to 280": [0.7, 0.002, 0.0, 0.03, 0.7]}}, "dielectric_response": {"method": "Perturbation theory in r²SCAN+rVV10 by our DFT code, on one shifted k-point, with the ions' part from the harmonic modes at Γ. One soft mode can dominate that part in a cell, so these are medians over cells 1, 5 and 6.", "known_error": "These weren't checked against measurements, and defect levels in a quenched cell's gap can inflate them. In 99 chalcogenide cells the electronic constant was a median 6% above that of a method in VASP, and the static one 9%. In cells 1, 5 and 6, the program warned that the k-points may be too few for this response.", "electronic_dielectric_constant": 17.9, "static_dielectric_constant": 35.6, "mean_born_charges_e": {"As": 0.55, "Ge": 1.97, "Te": -0.69}}, "run_times": ["r²SCAN+rVV10 relaxation, perturbation theory with a field and Allen–Feldman sums in our DFT code, 4 runs (98 to 102 atoms): 1,100 to 5,431 s each on 16 vCPUs (AMD EPYC).", "r²SCAN+rVV10 relaxation, perturbation theory and Allen–Feldman sums in our DFT code, 3 runs (98 to 102 atoms): 1,082 to 2,700 s each on 16 vCPUs (AMD EPYC)."]}